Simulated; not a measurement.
{"formula": "Ru2Al9", "space_group": "P2_1/c", "property": "relaxed structure and formation energy", "method": {"name": "r²SCAN", "program": "dft", "known_error": "On alloys and other crystals with few anions or none in our tests, it missed measured formation enthalpies by 0.05 eV per atom and volumes by 1.5% on average. Its competing phases and elements may have used any of our builds. Put on one zero, their energies agreed within 0.13 meV per atom in nine of ten, but about one magnetic run in fifty ended in another state."}, "notes": ["A learned potential took the relaxation's first steps, and DFT finished it. No distortion of lower symmetry was looked for, except any that an order of spins or orbitals brings, so the crystal may be unstable against one.", "The hull is built from a list of measured and predicted phases of these elements, in the same method. Most of those were relaxed by a learned potential and then loosely by DFT, which in a few left the potential's cell as it was.", "In our tests the cohesive energies of 22 transition metals missed by 0.4 eV per atom on average, and a compound carries its elements' errors in proportion.", "The states at the Fermi level are averaged over about 0.1 eV.", "A label such as Al1 counts that element's sites, in the structure's order.", "The formation energy is relative to hcp Ru and fcc Al.", "Our list of phases has no other structure of this formula, so none was compared."], "structure": {"cell": {"a": 6.313, "b": 6.485, "c": 8.745, "beta": 95.98}, "sites": [["Ru", "4e", 0.2626, 0.1229, 0.8323], ["Al", "2a", 0, 0, 0], ["Al", "4e", 0.0912, 0.7013, 0.2219], ["Al", "4e", 0.227, 0.1142, 0.5425], ["Al", "4e", 0.3868, 0.6903, 0.4953], ["Al", "4e", 0.407, 0.0317, 0.2684]], "relaxed_in": "r²SCAN", "before_relaxation": {"source": "a guess, made by putting other elements into another crystal's structure, and relaxing or resizing it with learned potentials", "space_group": "P2_1/c", "cell": {"a": 6.329, "b": 6.462, "c": 8.691, "beta": 95.33}, "sites": [["Ru", "4e", 0.2645, 0.1194, 0.8339], ["Al", "2a", 0, 0, 0], ["Al", "4e", 0.0889, 0.7058, 0.2239], ["Al", "4e", 0.222, 0.1123, 0.5423], ["Al", "4e", 0.3881, 0.6938, 0.4958], ["Al", "4e", 0.4052, 0.031, 0.2688]]}}, "values": {"formation_energy_eV_per_atom": -0.381, "energy_above_hull_meV_per_atom": 60, "cohesive_energy_eV_per_atom": 4.46, "band_gap_eV": 0.0, "states_at_fermi_level_per_eV_per_atom": 0.38, "unenhanced_sommerfeld_coefficient_mJ_per_K2_per_mol_of_atoms": 0.91, "density_g_per_cm3": 4.15, "volume_Å3_per_atom": 16.18, "magnetic_order": "none", "dimensions_of_bonding": 3, "is_polar": false, "nearest_neighbours_Å": {"Ru–Al": 2.46}, "neighbours": {"Ru": "9 Al at 2.46 to 2.58 Å", "Al1": "2 Ru at 2.46 Å (180° apart) and 8 Al at 2.74 to 2.89 Å", "Al2": "2 Ru at 2.51 Å and 10 Al at 2.76 to 3.35 Å", "Al3": "2 Ru at 2.52 and 2.53 Å and 10 Al at 2.77 to 3.25 Å", "Al4": "2 Ru at 2.56 and 2.58 Å and 10 Al at 2.74 to 2.98 Å", "Al5": "2 Ru at 2.50 and 2.55 Å and 8 Al at 2.78 to 3.16 Å"}, "lowest_mixture_of_other_formulas": [{"formula": "RuAl6", "space_group": "Cmcm", "share_of_atoms": 0.579, "formation_energy_eV_per_atom": -0.346, "structure_is_from": "the Materials Project"}, {"formula": "Ru4Al13", "space_group": "C2/m", "share_of_atoms": 0.421, "formation_energy_eV_per_atom": -0.57}], "energy_above_that_mixture_meV_per_atom": 60}, "notes_on_the_results": {"notes": ["The relaxed crystal is itself among the listed phases, one built by analogy with a form of Fe₂Al₉.", "No lower state came from starting with parallel or opposed spins."]}, "run_times": {"relaxation_and_ground_state": ["The learned potential PET-MAD, first guess at the structure, which DFT may not use (22 atoms): 17 s on 4 vCPUs (AMD EPYC).", "r²SCAN single point (22 atoms, 30 k-points, spin-polarised): 18 s on 4 vCPUs (AMD EPYC).", "r²SCAN single point, 9 runs: from 7 s (22 atoms, 96 k-points, light settings) to 19 s (44 atoms, 48 k-points, spin-polarised, light settings) on 16 vCPUs (AMD EPYC), summing to 2.1 min.", "r²SCAN relaxation, 2 runs (22 atoms): 16 s (120 k-points, 6 steps) and 20 s (280 k-points, 5 steps) on 16 vCPUs (AMD EPYC).", "r²SCAN single point with band energies (22 atoms, 120 k-points, bands at 176 k-points): 14 s on 16 vCPUs (AMD EPYC).", "Together these used 50 vCPU-minutes."]}}